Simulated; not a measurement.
{"material": "monolayer HfSe₂ on TaN(100)", "family": "contacts to monolayer semiconductors", "design": {"channel": "HfSe2", "contact": "TaN", "face": null}, "system": "monolayer HfSe₂ on TaN(100)", "channel": "HfSe₂", "contact": "TaN", "contact_structure": "rock salt", "contact_face": "(100)", "method": "One unstrained sheet on a slab of the contact, relaxed in r²SCAN+rVV10 by our DFT code, with 0.1 eV of Gaussian smearing, from a structure that the learned potential PET-MAD had chosen and relaxed. The free sheet's HSE06 band edges, with spin–orbit shifts from r²SCAN in VASP, are placed by the electrostatic potential at the sheet's innermost atoms. The values are the cells' weighted mean.", "check_against_measurements": {"summary": "Against published spectra of 18 monolayers on clean conductors (such as those of Bruix et al.), hole barriers were 0.20 eV off (root mean square, and 0.64 at worst), and the change from one channel to another 0.13 eV off, while three monolayer transistors' electron barriers (Xing et al. and Liu et al.) were 0.16 to 0.63 eV under the calculated ones. The change from one contact to another is much less sure: in those spectra it was 0.23 eV off, no better than predicting no change (0.20), and in devices, mostly of thicker flakes that were calculated as one sheet, it was 0.34 eV off against 0.42, a gain that rests on one laboratory's series, with only 5 of 14 large calculated changes measured at half their size or more. One more measured contact gave no result, as its relaxation didn't settle. A later comparison, with one spectrum each of MoSSe, WSSe, PtTe₂, phosphorene, arsenene and PbI₂ (such as that of Sakano et al.), was worse: their hole barriers were 0.38 eV off (0.73 for phosphorene), and a change of channel 0.41 eV, against 0.73 for predicting none. Beyond those, only the dichalcogenides of Mo and W, PtSe₂, InSe and GaSe were compared. The other properties, the metallic compounds and most of the other contacts weren't.", "properties": {"electron barrier": {"bar": "missed, with an error of 0.23 eV in a change of contact in spectra, against 0.20 for predicting no change, though it met the bar in devices and, over all the spectra, for a change of channel", "least_change_taken_as_resolved": "0.45 eV"}, "hole barrier": {"bar": "missed, with an error of 0.23 eV in a change of contact in spectra, against 0.20 for predicting no change, though it met the bar in devices and, over all the spectra, for a change of channel", "least_change_taken_as_resolved": "0.45 eV"}}, "failed": {"a barrier's change between two contacts, against spectra": "an error in a change of 0.23 eV, against a bar of 0.40 and 0.20 for predicting no change, though it beat that against devices"}}, "limits": "This is an ideal, clean and static contact to an undoped sheet, unlike a metal that is evaporated straight onto one. The free sheet's edges are moved rigidly, which leaves out the contact's screening of the gap and the mixing of their states. Barriers read from transistors can be far lower. Only pure Fe, Co and Ni have spin, and no charge density wave is looked for, though a contact's free top layer can relax into one. The sheet can shift one thin slab's work function by up to about 0.3 eV.", "caution": "Some of these results are doubtful; see the notes after them.", "definitions": "The electron barrier is the sheet's conduction edge less the Fermi level, and the hole barrier the Fermi level less its valence edge. The spacing is between the two facing planes of atoms. The work of separation parts the two without letting either relax.", "free_sheet": {"structure": "1T", "lattice_A": [3.754, 3.754], "ionisation_energy_eV": 5.908, "electron_affinity_eV": 4.772}, "values": {"electron_barrier_eV": 0.18, "hole_barrier_eV": 0.956, "work_function_of_slab_underside_eV": 3.129, "vacuum_level_change_on_adding_sheet_eV": 1.642, "rigid_work_of_separation_J_per_m2": 1.467, "spacing_between_outer_planes_A": 2.692}, "cells": [{"contact_thickness": "4 planes", "contact_strains": [0.027, -0.0118], "area_A2": 146.49, "weight": 0.5, "values": {"electron_barrier_eV": 0.184, "hole_barrier_eV": 0.952, "work_function_of_slab_underside_eV": 3.121, "vacuum_level_change_on_adding_sheet_eV": 1.648, "rigid_work_of_separation_J_per_m2": 1.412, "spacing_between_outer_planes_A": 2.683}, "largest_force_eV_per_A": 0.036, "structure_from_learned_potential": {"cell_A": [[-0.0, 13.006, 0.0], [-11.263, -6.503, 0.0], [0.0, 0.0, 26.89]], "symbols": ["Hf", "Se", "Se", "Hf", "Se", "Se", "Hf", "Se", "Se", "Hf", "Se", "Se", "Hf", "Se", "Se", "Hf", "Se", "Se", "Hf", "Se", "Se", "Hf", "Se", "Se", "Hf", "Se", "Se", "Hf", "Se", "Se", "Hf", "Se", "Se", "Hf", "Se", "Se", "Ta", "Ta", "Ta", "Ta", "Ta", "Ta", "Ta", "Ta", "Ta", "Ta", "Ta", "Ta", "Ta", "Ta", "Ta", "N", "N", "N", "N", "N", "N", "N", "N", "N", "N", "N", "N", "N", "N", "N", "Ta", "Ta", "Ta", "Ta", "Ta", "Ta", "Ta", "Ta", "Ta", "Ta", "Ta", "Ta", "Ta", "Ta", "Ta", "N", "N", "N", "N", "N", "N", "N", "N", "N", "N", "N", "N", "N", "N", "N", "Ta", "Ta", "Ta", "Ta", "Ta", "Ta", "Ta", "Ta", "Ta", "Ta", "Ta", "Ta", "Ta", "Ta", "Ta", "N", "N", "N", "N", "N", "N", "N", "N", "N", "N", "N", "N", "N", "N", "N", "Ta", "Ta", "Ta", "Ta", "Ta", "Ta", "Ta", "Ta", "Ta", "Ta", "Ta", "Ta", "Ta", "Ta", "Ta", "N", "N", "N", "N", "N", "N", "N", "N", "N", "N", "N", "N", "N", "N", "N"], "positions_A": [[-13.441, 2.318, 18.334], [-13.438, 4.516, 19.89], [-11.592, 3.367, 16.727], [-9.674, 2.357, 18.294], [-9.712, 4.542, 19.841], [-7.894, 3.492, 16.651], [-11.619, 5.622, 18.332], [-11.571, 7.891, 19.761], [-9.85, 6.724, 16.663], [-13.439, 8.969, 18.199], [-13.452, 11.107, 19.74], [-11.537, 10.105, 16.569], [-7.924, 5.655, 18.254], [-7.869, 7.833, 19.764], [-6.07, 6.724, 16.615], [-9.708, 8.957, 18.195], [-9.643, 11.088, 19.752], [-7.723, 10.032, 16.629], [-11.524, 12.18, 18.243], [-11.533, 14.273, 19.851], [-9.582, 13.22, 16.622], [-4.119, 5.682, 18.239], [-4.101, 7.78, 19.837], [-2.193, 6.71, 16.625], [-5.949, 8.887, 18.274], [-5.903, 11.055, 19.832], [-4.008, 9.907, 16.732], [-7.7, 12.172, 18.254], [-7.747, 14.327, 19.786], [-5.77, 13.234, 16.656], [-3.987, 12.144, 18.328], [-4.036, 14.393, 19.77], [-2.157, 13.247, 16.738], [-5.912, 15.447, 18.209], [-5.983, 17.59, 19.76], [-4.103, 16.604, 16.573], [0.401, -0.013, 13.755], [-0.12, 4.147, 13.794], [-2.347, 2.08, 13.714], [-4.83, -0.005, 13.75], [-6.968, -2.201, 13.747], [-8.959, -4.314, 13.719], [-0.121, 8.845, 13.749], [-2.243, 6.571, 13.804], [-4.381, 4.193, 13.79], [-6.876, 2.16, 13.72], [-9.215, 0.037, 13.798], [-2.419, 10.867, 13.706], [-4.43, 8.775, 13.74], [-6.541, 6.526, 13.791], [-8.819, 4.292, 13.737], [-6.6, 4.34, 13.959], [-6.697, 8.664, 13.946], [-8.719, 6.501, 13.944], [0.05, 10.937, 13.922], [-2.274, 8.72, 14.026], [-4.394, 6.49, 13.963], [-7.041, -0.013, 13.965], [-9.186, -2.156, 13.974], [-0.009, 2.037, 13.952], [-2.522, -0.031, 13.853], [-4.693, -2.118, 13.946], [-9.133, 2.18, 13.966], [-0.099, 6.505, 13.95], [-2.244, 4.328, 13.995], [-4.621, 2.089, 13.96], [-9.011, 6.503, 11.773], [-9.011, -2.168, 11.773], [0.0, 2.168, 11.773], [-2.253, 0.0, 11.773], [-4.505, -2.168, 11.773], [-6.758, 8.671, 11.773], [-9.011, 2.168, 11.773], [0.0, 6.503, 11.773], [-2.253, 4.335, 11.773], [-4.505, 2.168, 11.773], [-6.758, 0.0, 11.773], [-11.263, 4.335, 11.773], [-2.253, 8.671, 11.773], [-4.505, 6.503, 11.773], [-6.758, 4.335, 11.773], [-4.505, 4.335, 11.524], [-4.505, 8.671, 11.524], [-6.758, 6.503, 11.524], [-9.011, 4.335, 11.524], [0.0, 8.671, 11.524], [-2.253, 6.503, 11.524], [-4.505, 0.0, 11.524], [-6.758, -2.168, 11.524], [-9.011, -4.335, 11.524], [0.0, 0.0, 11.524], [-2.253, 10.838, 11.524], [-6.758, 2.168, 11.524], [-9.011, 0.0, 11.524], [0.0, 4.335, 11.524], [-2.253, 2.168, 11.524], [-6.758, 6.503, 9.278], [-6.758, -2.168, 9.278], [-9.011, -4.335, 9.278], [0.0, 0.0, 9.278], [-2.253, 10.838, 9.278], [-4.505, 8.671, 9.278], [-6.758, 2.168, 9.278], [-9.011, 0.0, 9.278], [0.0, 4.335, 9.278], [-2.253, 2.168, 9.278], [-4.505, 0.0, 9.278], [-9.011, 4.335, 9.278], [0.0, 8.671, 9.278], [-2.253, 6.503, 9.278], [-4.505, 4.335, 9.278], [-2.253, 4.335, 9.523], [-2.253, 8.671, 9.523], [-4.505, 6.503, 9.523], [-6.758, 4.335, 9.523], [-9.011, 2.168, 9.523], [-11.263, 0.0, 9.523], [-2.253, 0.0, 9.523], [-4.505, -2.168, 9.523], [-6.758, 8.671, 9.523], [-9.011, 6.503, 9.523], [0.0, 10.838, 9.523], [-4.505, 2.168, 9.523], [-6.758, 0.0, 9.523], [-9.011, -2.168, 9.523], [0.0, 2.168, 9.523], [-4.505, 6.503, 7.351], [-4.505, -2.168, 7.351], [-6.758, 8.671, 7.351], [-9.011, 6.503, 7.351], [0.0, 10.838, 7.351], [-2.253, 8.671, 7.351], [-4.505, 2.168, 7.351], [-6.758, 0.0, 7.351], [-9.011, -2.168, 7.351], [0.0, 2.168, 7.351], [-2.253, 0.0, 7.351], [-6.758, 4.335, 7.351], [-9.011, 2.168, 7.351], [0.0, 6.503, 7.351], [-2.253, 4.335, 7.351], [0.0, 4.335, 7.0], [0.0, 8.671, 7.0], [-2.253, 6.503, 7.0], [-4.505, 4.335, 7.0], [-6.758, 2.168, 7.0], [-9.011, 0.0, 7.0], [0.0, 0.0, 7.0], [-2.253, 10.838, 7.0], [-4.505, 8.671, 7.0], [-6.758, 6.503, 7.0], [-9.011, 4.335, 7.0], [-2.253, 2.168, 7.0], [-4.505, 0.0, 7.0], [-6.758, -2.168, 7.0], [-9.011, -4.335, 7.0]]}, "structure_after_dft": {"cell_A": [[-0.0, 13.006, 0.0], [-11.263, -6.503, 0.0], [0.0, 0.0, 26.89]], "symbols": ["Hf", "Se", "Se", "Hf", "Se", "Se", "Hf", "Se", "Se", "Hf", "Se", "Se", "Hf", "Se", "Se", "Hf", "Se", "Se", "Hf", "Se", "Se", "Hf", "Se", "Se", "Hf", "Se", "Se", "Hf", "Se", "Se", "Hf", "Se", "Se", "Hf", "Se", "Se", "Ta", "Ta", "Ta", "Ta", "Ta", "Ta", "Ta", "Ta", "Ta", "Ta", "Ta", "Ta", "Ta", "Ta", "Ta", "N", "N", "N", "N", "N", "N", "N", "N", "N", "N", "N", "N", "N", "N", "N", "Ta", "Ta", "Ta", "Ta", "Ta", "Ta", "Ta", "Ta", "Ta", "Ta", "Ta", "Ta", "Ta", "Ta", "Ta", "N", "N", "N", "N", "N", "N", "N", "N", "N", "N", "N", "N", "N", "N", "N", "Ta", "Ta", "Ta", "Ta", "Ta", "Ta", "Ta", "Ta", "Ta", "Ta", "Ta", "Ta", "Ta", "Ta", "Ta", "N", "N", "N", "N", "N", "N", "N", "N", "N", "N", "N", "N", "N", "N", "N", "Ta", "Ta", "Ta", "Ta", "Ta", "Ta", "Ta", "Ta", "Ta", "Ta", "Ta", "Ta", "Ta", "Ta", "Ta", "N", "N", "N", "N", "N", "N", "N", "N", "N", "N", "N", "N", "N", "N", "N"], "positions_A": [[-13.431, 2.087, 18.211], [-13.435, 4.259, 19.771], [-11.556, 3.119, 16.578], [-9.646, 2.107, 18.169], [-9.669, 4.292, 19.685], [-7.834, 3.196, 16.471], [-11.604, 5.362, 18.22], [-11.557, 7.621, 19.643], [-9.861, 6.464, 16.521], [-13.416, 8.691, 18.057], [-13.44, 10.838, 19.628], [-11.547, 9.875, 16.479], [-7.882, 5.39, 18.074], [-7.874, 7.56, 19.6], [-6.022, 6.492, 16.511], [-9.73, 8.708, 18.058], [-9.618, 10.837, 19.621], [-7.762, 9.757, 16.457], [-11.524, 11.939, 18.153], [-11.52, 14.053, 19.73], [-9.605, 12.999, 16.52], [-4.086, 5.43, 18.14], [-4.096, 7.553, 19.705], [-2.177, 6.5, 16.543], [-5.961, 8.633, 18.14], [-5.914, 10.8, 19.669], [-4.02, 9.634, 16.56], [-7.711, 11.92, 18.083], [-7.723, 14.059, 19.638], [-5.74, 12.985, 16.52], [-3.982, 11.886, 18.196], [-4.016, 14.117, 19.65], [-2.138, 12.935, 16.626], [-5.863, 15.18, 18.088], [-5.981, 17.338, 19.622], [-4.053, 16.35, 16.474], [0.542, -0.001, 13.816], [-0.156, 4.079, 13.772], [-2.516, 2.082, 13.695], [-4.909, -0.003, 13.758], [-7.047, -2.223, 13.745], [-8.79, -4.28, 13.742], [-0.149, 8.94, 13.784], [-2.249, 6.54, 13.781], [-4.353, 4.171, 13.774], [-7.053, 2.232, 13.749], [-9.291, 0.0, 13.771], [-2.51, 10.942, 13.69], [-4.358, 8.837, 13.778], [-6.445, 6.498, 13.769], [-8.801, 4.288, 13.737], [-6.584, 4.355, 13.922], [-6.576, 8.648, 13.913], [-8.624, 6.508, 13.903], [-0.018, 11.027, 13.894], [-2.226, 8.754, 13.999], [-4.341, 6.507, 13.941], [-7.106, 0.004, 13.905], [-9.256, -2.162, 13.953], [-0.014, 1.983, 13.882], [-2.593, 0.008, 13.817], [-4.764, -2.086, 13.923], [-9.261, 2.166, 13.948], [-0.135, 6.51, 13.904], [-2.227, 4.293, 13.984], [-4.78, 2.082, 13.905], [-9.011, 6.503, 11.767], [-9.011, -2.168, 11.767], [0.0, 2.168, 11.767], [-2.253, 0.0, 11.767], [-4.505, -2.168, 11.767], [-6.758, 8.671, 11.767], [-9.011, 2.168, 11.767], [0.0, 6.503, 11.767], [-2.253, 4.335, 11.767], [-4.505, 2.168, 11.767], [-6.758, 0.0, 11.767], [-11.263, 4.335, 11.767], [-2.253, 8.671, 11.767], [-4.505, 6.503, 11.767], [-6.758, 4.335, 11.767], [-4.505, 4.335, 11.526], [-4.505, 8.671, 11.526], [-6.758, 6.503, 11.526], [-9.011, 4.335, 11.526], [0.0, 8.671, 11.526], [-2.253, 6.503, 11.526], [-4.505, 0.0, 11.526], [-6.758, -2.168, 11.526], [-9.011, -4.335, 11.526], [0.0, 0.0, 11.526], [-2.253, 10.838, 11.526], [-6.758, 2.168, 11.526], [-9.011, 0.0, 11.526], [0.0, 4.335, 11.526], [-2.253, 2.168, 11.526], [-6.758, 6.503, 9.271], [-6.758, -2.168, 9.271], [-9.011, -4.335, 9.271], [0.0, 0.0, 9.271], [-2.253, 10.838, 9.271], [-4.505, 8.671, 9.271], [-6.758, 2.168, 9.271], [-9.011, 0.0, 9.271], [0.0, 4.335, 9.271], [-2.253, 2.168, 9.271], [-4.505, 0.0, 9.271], [-9.011, 4.335, 9.271], [0.0, 8.671, 9.271], [-2.253, 6.503, 9.271], [-4.505, 4.335, 9.271], [-2.253, 4.335, 9.487], [-2.253, 8.671, 9.487], [-4.505, 6.503, 9.487], [-6.758, 4.335, 9.487], [-9.011, 2.168, 9.487], [-11.263, 0.0, 9.487], [-2.253, 0.0, 9.487], [-4.505, -2.168, 9.487], [-6.758, 8.671, 9.487], [-9.011, 6.503, 9.487], [0.0, 10.838, 9.487], [-4.505, 2.168, 9.487], [-6.758, 0.0, 9.487], [-9.011, -2.168, 9.487], [0.0, 2.168, 9.487], [-4.505, 6.503, 7.355], [-4.505, -2.168, 7.355], [-6.758, 8.671, 7.355], [-9.011, 6.503, 7.355], [0.0, 10.838, 7.355], [-2.253, 8.671, 7.355], [-4.505, 2.168, 7.355], [-6.758, 0.0, 7.355], [-9.011, -2.168, 7.355], [0.0, 2.168, 7.355], [-2.253, 0.0, 7.355], [-6.758, 4.335, 7.355], [-9.011, 2.168, 7.355], [0.0, 6.503, 7.355], [-2.253, 4.335, 7.355], [0.0, 4.335, 6.965], [0.0, 8.671, 6.965], [-2.253, 6.503, 6.965], [-4.505, 4.335, 6.965], [-6.758, 2.168, 6.965], [-9.011, 0.0, 6.965], [0.0, 0.0, 6.965], [-2.253, 10.838, 6.965], [-4.505, 8.671, 6.965], [-6.758, 6.503, 6.965], [-9.011, 4.335, 6.965], [-2.253, 2.168, 6.965], [-4.505, 0.0, 6.965], [-6.758, -2.168, 6.965], [-9.011, -4.335, 6.965]]}}, {"contact_thickness": "5 planes", "contact_strains": [0.027, -0.0118], "area_A2": 146.49, "weight": 0.5, "values": {"electron_barrier_eV": 0.176, "hole_barrier_eV": 0.96, "work_function_of_slab_underside_eV": 3.137, "vacuum_level_change_on_adding_sheet_eV": 1.635, "rigid_work_of_separation_J_per_m2": 1.522, "spacing_between_outer_planes_A": 2.701}, "largest_force_eV_per_A": 0.022, "structure_from_learned_potential": {"cell_A": [[-0.0, 13.006, 0.0], [-11.263, -6.503, 0.0], [0.0, 0.0, 29.037]], "symbols": ["Hf", "Se", "Se", "Hf", "Se", "Se", "Hf", "Se", "Se", "Hf", "Se", "Se", "Hf", "Se", "Se", "Hf", "Se", "Se", "Hf", "Se", "Se", "Hf", "Se", "Se", "Hf", "Se", "Se", "Hf", "Se", "Se", "Hf", "Se", "Se", "Hf", "Se", "Se", "Ta", "Ta", "Ta", "Ta", "Ta", "Ta", "Ta", "Ta", "Ta", "Ta", "Ta", "Ta", "Ta", "Ta", "Ta", "N", "N", "N", "N", "N", "N", "N", "N", "N", "N", "N", "N", "N", "N", "N", "Ta", "Ta", "Ta", "Ta", "Ta", "Ta", "Ta", "Ta", "Ta", "Ta", "Ta", "Ta", "Ta", "Ta", "Ta", "N", "N", "N", "N", "N", "N", "N", "N", "N", "N", "N", "N", "N", "N", "N", "Ta", "Ta", "Ta", "Ta", "Ta", "Ta", "Ta", "Ta", "Ta", "Ta", "Ta", "Ta", "Ta", "Ta", "Ta", "N", "N", "N", "N", "N", "N", "N", "N", "N", "N", "N", "N", "N", "N", "N", "Ta", "Ta", "Ta", "Ta", "Ta", "Ta", "Ta", "Ta", "Ta", "Ta", "Ta", "Ta", "Ta", "Ta", "Ta", "N", "N", "N", "N", "N", "N", "N", "N", "N", "N", "N", "N", "N", "N", "N", "Ta", "Ta", "Ta", "Ta", "Ta", "Ta", "Ta", "Ta", "Ta", "Ta", "Ta", "Ta", "Ta", "Ta", "Ta", "N", "N", "N", "N", "N", "N", "N", "N", "N", "N", "N", "N", "N", "N", "N"], "positions_A": [[-16.406, 1.022, 20.458], [-16.356, 3.261, 21.928], [-14.666, 2.155, 18.781], [-12.666, 1.08, 20.38], [-12.65, 3.215, 21.938], [-10.79, 2.157, 18.775], [-14.505, 4.357, 20.39], [-14.407, 6.497, 21.944], [-12.542, 5.371, 18.802], [-16.241, 7.617, 20.406], [-16.26, 9.725, 21.986], [-14.272, 8.667, 18.774], [-10.735, 4.268, 20.459], [-10.688, 6.432, 22.024], [-8.814, 5.268, 18.846], [-12.474, 7.569, 20.439], [-12.496, 9.747, 21.96], [-10.568, 8.637, 18.871], [-14.376, 10.802, 20.436], [-14.471, 12.984, 21.956], [-12.583, 11.928, 18.772], [-6.913, 4.247, 20.475], [-6.938, 6.421, 22.037], [-5.045, 5.282, 18.819], [-8.806, 7.525, 20.522], [-8.788, 9.793, 21.957], [-7.012, 8.632, 18.908], [-10.642, 10.866, 20.396], [-10.738, 13.033, 21.91], [-8.817, 12.045, 18.754], [-6.943, 10.894, 20.385], [-6.913, 13.041, 21.913], [-5.02, 12.034, 18.745], [-8.834, 14.12, 20.417], [-8.832, 16.222, 21.996], [-6.902, 15.162, 18.786], [-0.203, 0.022, 15.972], [-0.216, 4.316, 15.979], [-2.332, 2.155, 16.032], [-4.669, -0.155, 16.025], [-6.872, -2.186, 15.963], [-8.882, -4.344, 15.967], [0.02, 8.666, 16.053], [-2.07, 6.428, 15.988], [-4.663, 4.439, 16.017], [-6.778, 2.226, 16.059], [-8.892, -0.136, 16.03], [-2.065, 10.914, 15.991], [-4.185, 8.654, 16.018], [-6.889, 6.542, 15.959], [-8.899, 4.444, 16.028], [-6.779, 4.382, 16.142], [-6.679, 8.68, 15.995], [-9.126, 6.564, 16.05], [0.126, 10.851, 16.057], [-2.105, 8.672, 16.074], [-4.462, 6.557, 16.032], [-6.776, 0.02, 16.111], [-9.12, -2.245, 16.037], [-0.078, 2.17, 16.013], [-2.416, 0.011, 16.07], [-4.45, -2.249, 16.026], [-8.995, 2.165, 16.038], [0.123, 6.489, 16.055], [-2.424, 4.315, 16.058], [-4.576, 2.162, 16.038], [-9.011, 6.503, 13.802], [-9.011, -2.168, 13.802], [0.0, 2.168, 13.802], [-2.253, 0.0, 13.802], [-4.505, -2.168, 13.802], [-6.758, 8.671, 13.802], [-9.011, 2.168, 13.802], [0.0, 6.503, 13.802], [-2.253, 4.335, 13.802], [-4.505, 2.168, 13.802], [-6.758, 0.0, 13.802], [-11.263, 4.335, 13.802], [-2.253, 8.671, 13.802], [-4.505, 6.503, 13.802], [-6.758, 4.335, 13.802], [-4.505, 4.335, 13.978], [-4.505, 8.671, 13.978], [-6.758, 6.503, 13.978], [-9.011, 4.335, 13.978], [0.0, 8.671, 13.978], [-2.253, 6.503, 13.978], [-4.505, 0.0, 13.978], [-6.758, -2.168, 13.978], [-9.011, -4.335, 13.978], [0.0, 0.0, 13.978], [-2.253, 10.838, 13.978], [-6.758, 2.168, 13.978], [-9.011, 0.0, 13.978], [0.0, 4.335, 13.978], [-2.253, 2.168, 13.978], [-6.758, 6.503, 11.804], [-6.758, -2.168, 11.804], [-9.011, -4.335, 11.804], [0.0, 0.0, 11.804], [-2.253, 10.838, 11.804], [-4.505, 8.671, 11.804], [-6.758, 2.168, 11.804], [-9.011, 0.0, 11.804], [0.0, 4.335, 11.804], [-2.253, 2.168, 11.804], [-4.505, 0.0, 11.804], [-9.011, 4.335, 11.804], [0.0, 8.671, 11.804], [-2.253, 6.503, 11.804], [-4.505, 4.335, 11.804], [-2.253, 4.335, 11.503], [-2.253, 8.671, 11.503], [-4.505, 6.503, 11.503], [-6.758, 4.335, 11.503], [-9.011, 2.168, 11.503], [-11.263, 0.0, 11.503], [-2.253, 0.0, 11.503], [-4.505, -2.168, 11.503], [-6.758, 8.671, 11.503], [-9.011, 6.503, 11.503], [0.0, 10.838, 11.503], [-4.505, 2.168, 11.503], [-6.758, 0.0, 11.503], [-9.011, -2.168, 11.503], [0.0, 2.168, 11.503], [-4.505, 6.503, 9.279], [-4.505, -2.168, 9.279], [-6.758, 8.671, 9.279], [-9.011, 6.503, 9.279], [0.0, 10.838, 9.279], [-2.253, 8.671, 9.279], [-4.505, 2.168, 9.279], [-6.758, 0.0, 9.279], [-9.011, -2.168, 9.279], [0.0, 2.168, 9.279], [-2.253, 0.0, 9.279], [-6.758, 4.335, 9.279], [-9.011, 2.168, 9.279], [0.0, 6.503, 9.279], [-2.253, 4.335, 9.279], [0.0, 4.335, 9.554], [0.0, 8.671, 9.554], [-2.253, 6.503, 9.554], [-4.505, 4.335, 9.554], [-6.758, 2.168, 9.554], [-9.011, 0.0, 9.554], [0.0, 0.0, 9.554], [-2.253, 10.838, 9.554], [-4.505, 8.671, 9.554], [-6.758, 6.503, 9.554], [-9.011, 4.335, 9.554], [-2.253, 2.168, 9.554], [-4.505, 0.0, 9.554], [-6.758, -2.168, 9.554], [-9.011, -4.335, 9.554], [-2.253, 6.503, 7.358], [-2.253, 10.838, 7.358], [-4.505, 8.671, 7.358], [-6.758, 6.503, 7.358], [-9.011, 4.335, 7.358], [0.0, 8.671, 7.358], [-2.253, 2.168, 7.358], [-4.505, 0.0, 7.358], [-6.758, -2.168, 7.358], [-9.011, -4.335, 7.358], [0.0, 0.0, 7.358], [-4.505, 4.335, 7.358], [-6.758, 2.168, 7.358], [-9.011, 0.0, 7.358], [0.0, 4.335, 7.358], [-9.011, -2.168, 7.0], [-9.011, 2.168, 7.0], [0.0, 6.503, 7.0], [-2.253, 4.335, 7.0], [-4.505, 2.168, 7.0], [-6.758, 0.0, 7.0], [-9.011, 6.503, 7.0], [0.0, 10.838, 7.0], [-2.253, 8.671, 7.0], [-4.505, 6.503, 7.0], [-6.758, 4.335, 7.0], [0.0, 2.168, 7.0], [-2.253, 0.0, 7.0], [-4.505, -2.168, 7.0], [-6.758, 8.671, 7.0]]}, "structure_after_dft": {"cell_A": [[-0.0, 13.006, 0.0], [-11.263, -6.503, 0.0], [0.0, 0.0, 29.037]], "symbols": ["Hf", "Se", "Se", "Hf", "Se", "Se", "Hf", "Se", "Se", "Hf", "Se", "Se", "Hf", "Se", "Se", "Hf", "Se", "Se", "Hf", "Se", "Se", "Hf", "Se", "Se", "Hf", "Se", "Se", "Hf", "Se", "Se", "Hf", "Se", "Se", "Hf", "Se", "Se", "Ta", "Ta", "Ta", "Ta", "Ta", "Ta", "Ta", "Ta", "Ta", "Ta", "Ta", "Ta", "Ta", "Ta", "Ta", "N", "N", "N", "N", "N", "N", "N", "N", "N", "N", "N", "N", "N", "N", "N", "Ta", "Ta", "Ta", "Ta", "Ta", "Ta", "Ta", "Ta", "Ta", "Ta", "Ta", "Ta", "Ta", "Ta", "Ta", "N", "N", "N", "N", "N", "N", "N", "N", "N", "N", "N", "N", "N", "N", "N", "Ta", "Ta", "Ta", "Ta", "Ta", "Ta", "Ta", "Ta", "Ta", "Ta", "Ta", "Ta", "Ta", "Ta", "Ta", "N", "N", "N", "N", "N", "N", "N", "N", "N", "N", "N", "N", "N", "N", "N", "Ta", "Ta", "Ta", "Ta", "Ta", "Ta", "Ta", "Ta", "Ta", "Ta", "Ta", "Ta", "Ta", "Ta", "Ta", "N", "N", "N", "N", "N", "N", "N", "N", "N", "N", "N", "N", "N", "N", "N", "Ta", "Ta", "Ta", "Ta", "Ta", "Ta", "Ta", "Ta", "Ta", "Ta", "Ta", "Ta", "Ta", "Ta", "Ta", "N", "N", "N", "N", "N", "N", "N", "N", "N", "N", "N", "N", "N", "N", "N"], "positions_A": [[-16.052, 1.009, 20.487], [-16.019, 3.258, 21.896], [-14.316, 2.068, 18.774], [-12.352, 1.031, 20.338], [-12.337, 3.196, 21.865], [-10.483, 2.12, 18.755], [-14.184, 4.326, 20.292], [-14.073, 6.458, 21.872], [-12.231, 5.377, 18.687], [-15.975, 7.557, 20.423], [-15.986, 9.686, 21.989], [-14.074, 8.641, 18.783], [-10.439, 4.256, 20.392], [-10.37, 6.429, 21.915], [-8.474, 5.27, 18.81], [-12.16, 7.542, 20.327], [-12.175, 9.685, 21.886], [-10.209, 8.602, 18.751], [-14.098, 10.747, 20.445], [-14.128, 12.928, 21.959], [-12.315, 11.845, 18.712], [-6.642, 4.234, 20.493], [-6.643, 6.406, 22.025], [-4.76, 5.259, 18.846], [-8.446, 7.53, 20.432], [-8.483, 9.747, 21.883], [-6.577, 8.551, 18.848], [-10.334, 10.814, 20.311], [-10.445, 12.954, 21.878], [-8.5, 11.968, 18.712], [-6.615, 10.822, 20.307], [-6.645, 12.968, 21.879], [-4.75, 12.016, 18.732], [-8.576, 14.05, 20.388], [-8.569, 16.181, 21.957], [-6.641, 15.152, 18.814], [-0.244, -0.074, 16.051], [-0.259, 4.416, 16.06], [-2.42, 2.165, 16.066], [-4.651, -0.226, 16.072], [-6.998, -2.199, 16.022], [-9.321, -4.337, 16.033], [0.162, 8.666, 16.065], [-2.027, 6.403, 16.064], [-4.617, 4.584, 16.102], [-6.725, 2.227, 16.094], [-8.791, -0.175, 16.076], [-2.008, 10.957, 16.08], [-3.958, 8.679, 16.066], [-6.978, 6.539, 16.013], [-8.791, 4.499, 16.089], [-6.678, 4.361, 16.16], [-7.104, 8.673, 15.976], [-9.211, 6.571, 16.078], [0.177, 10.798, 16.05], [-1.934, 8.68, 16.077], [-4.495, 6.641, 16.05], [-6.693, 0.012, 16.138], [-9.235, -2.245, 16.059], [-0.252, 2.172, 16.06], [-2.451, 0.037, 16.109], [-4.492, -2.291, 16.035], [-8.903, 2.17, 16.05], [0.16, 6.536, 16.065], [-2.455, 4.304, 16.102], [-4.572, 2.166, 16.071], [-9.011, 6.503, 13.836], [-9.011, -2.168, 13.836], [0.0, 2.168, 13.836], [-2.253, 0.0, 13.836], [-4.505, -2.168, 13.836], [-6.758, 8.671, 13.836], [-9.011, 2.168, 13.836], [0.0, 6.503, 13.836], [-2.253, 4.335, 13.836], [-4.505, 2.168, 13.836], [-6.758, 0.0, 13.836], [-11.263, 4.335, 13.836], [-2.253, 8.671, 13.836], [-4.505, 6.503, 13.836], [-6.758, 4.335, 13.836], [-4.505, 4.335, 14.004], [-4.505, 8.671, 14.004], [-6.758, 6.503, 14.004], [-9.011, 4.335, 14.004], [0.0, 8.671, 14.004], [-2.253, 6.503, 14.004], [-4.505, 0.0, 14.004], [-6.758, -2.168, 14.004], [-9.011, -4.335, 14.004], [0.0, 0.0, 14.004], [-2.253, 10.838, 14.004], [-6.758, 2.168, 14.004], [-9.011, 0.0, 14.004], [0.0, 4.335, 14.004], [-2.253, 2.168, 14.004], [-6.758, 6.503, 11.839], [-6.758, -2.168, 11.839], [-9.011, -4.335, 11.839], [0.0, 0.0, 11.839], [-2.253, 10.838, 11.839], [-4.505, 8.671, 11.839], [-6.758, 2.168, 11.839], [-9.011, 0.0, 11.839], [0.0, 4.335, 11.839], [-2.253, 2.168, 11.839], [-4.505, 0.0, 11.839], [-9.011, 4.335, 11.839], [0.0, 8.671, 11.839], [-2.253, 6.503, 11.839], [-4.505, 4.335, 11.839], [-2.253, 4.335, 11.547], [-2.253, 8.671, 11.547], [-4.505, 6.503, 11.547], [-6.758, 4.335, 11.547], [-9.011, 2.168, 11.547], [-11.263, 0.0, 11.547], [-2.253, 0.0, 11.547], [-4.505, -2.168, 11.547], [-6.758, 8.671, 11.547], [-9.011, 6.503, 11.547], [0.0, 10.838, 11.547], [-4.505, 2.168, 11.547], [-6.758, 0.0, 11.547], [-9.011, -2.168, 11.547], [0.0, 2.168, 11.547], [-4.505, 6.503, 9.34], [-4.505, -2.168, 9.34], [-6.758, 8.671, 9.34], [-9.011, 6.503, 9.34], [0.0, 10.838, 9.34], [-2.253, 8.671, 9.34], [-4.505, 2.168, 9.34], [-6.758, 0.0, 9.34], [-9.011, -2.168, 9.34], [0.0, 2.168, 9.34], [-2.253, 0.0, 9.34], [-6.758, 4.335, 9.34], [-9.011, 2.168, 9.34], [0.0, 6.503, 9.34], [-2.253, 4.335, 9.34], [0.0, 4.335, 9.575], [0.0, 8.671, 9.575], [-2.253, 6.503, 9.575], [-4.505, 4.335, 9.575], [-6.758, 2.168, 9.575], [-9.011, 0.0, 9.575], [0.0, 0.0, 9.575], [-2.253, 10.838, 9.575], [-4.505, 8.671, 9.575], [-6.758, 6.503, 9.575], [-9.011, 4.335, 9.575], [-2.253, 2.168, 9.575], [-4.505, 0.0, 9.575], [-6.758, -2.168, 9.575], [-9.011, -4.335, 9.575], [-2.253, 6.503, 7.425], [-2.253, 10.838, 7.425], [-4.505, 8.671, 7.425], [-6.758, 6.503, 7.425], [-9.011, 4.335, 7.425], [0.0, 8.671, 7.425], [-2.253, 2.168, 7.425], [-4.505, 0.0, 7.425], [-6.758, -2.168, 7.425], [-9.011, -4.335, 7.425], [0.0, 0.0, 7.425], [-4.505, 4.335, 7.425], [-6.758, 2.168, 7.425], [-9.011, 0.0, 7.425], [0.0, 4.335, 7.425], [-9.011, -2.168, 7.032], [-9.011, 2.168, 7.032], [0.0, 6.503, 7.032], [-2.253, 4.335, 7.032], [-4.505, 2.168, 7.032], [-6.758, 0.0, 7.032], [-9.011, 6.503, 7.032], [0.0, 10.838, 7.032], [-2.253, 8.671, 7.032], [-4.505, 6.503, 7.032], [-6.758, 4.335, 7.032], [0.0, 2.168, 7.032], [-2.253, 0.0, 7.032], [-4.505, -2.168, 7.032], [-6.758, 8.671, 7.032]]}}], "notes_on_the_results": {"notes": ["in the first cell, the contact's top atoms have rearranged, by up to 0.58 Å over the learned potential's relaxation and DFT's, while the slab's underside was held flat, so the barriers and the step in the vacuum level include any change that this makes in the contact", "in the second cell, the contact's top atoms have rearranged, by up to 0.55 Å over the learned potential's relaxation and DFT's, while the slab's underside was held flat, so the barriers and the step in the vacuum level include any change that this makes in the contact", "in the slab's own method the sheet's conduction edge lies at +0.01 eV from the Fermi level, so with 0.1 eV of smearing electrons enter that band and hold the Fermi level there; the electron barrier uses HSE06's edge with its spin–orbit shift, which lies at +0.17 eV from that one", "the sheet is chemically bound, by over 1 J/m², so mixed states may lie in its gap, and the barriers only say where the free sheet's edges would lie"]}, "run_times": ["starting structure from the learned potential PET-MAD, 2 runs (156 to 186 atoms): 107 to 128 s each on 16 vCPUs (AMD EPYC).", "r²SCAN+rVV10 relaxation in our DFT code, 2 runs (156 to 186 atoms): 1,759 to 2,853 s each on 60 vCPUs (AMD EPYC).", "r²SCAN+rVV10 single point in our DFT code, 2 runs (156 to 186 atoms): 233 to 364 s each on 60 vCPUs (AMD EPYC).", "r²SCAN+rVV10 single points on the whole and its two parts in our DFT code, 2 runs (156 to 186 atoms): 200 to 459 s each on 60 vCPUs (AMD EPYC)."]}